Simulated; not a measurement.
{"title": "On bare monoclinic ZrO₂(-111), one Zr atom takes 2 CH₃COO", "sort": "removal by an acid", "process": "A model of a step in thermal atomic layer etching. Materials and reagents are varied systematically, so this pair needn't be a known or workable etch.", "surface": "bare monoclinic ZrO₂(-111). The reacting atom is one of the top Zr atoms, chosen for its low coordination. It starts with 6 O as neighbours.", "notation": "Each energy is that of its equation's right side less the left, so it's negative where energy is released. What isn't in square brackets is a gas.", "series": [{"series": "On oxides, a metal atom takes 2 CH₃COO", "what_changes": "the surface", "here": "bare monoclinic ZrO₂(-111)"}, {"series": "On bare monoclinic ZrO₂(-111), one Zr atom takes 2 of an anionic ligand", "what_changes": "the ligand", "here": "CH₃COO"}, {"series": "On bare monoclinic ZrO₂(-111), one Zr atom takes one CH₃COO after another", "what_changes": "their number", "here": 2}], "method": {"slab": "The slab was cut from the bulk crystal, with 3 trilayers, of which the lowest is held. Its back is bare and relaxed. For this record DFT relaxed all but the 36 held atoms of the slab's 108 (Zr₃₆O₇₂), in a periodic cell of 11.97 by 12.18 Å at 114° (1.33 nm²) that is 27.5 Å high.", "dft": "Plane-wave PAW DFT in our DFT code, with a cutoff of 570 eV (around which the plane waves fade out), the Γ point alone, Gaussian smearing of 0.02 eV and a dipole correction. Each gas is one molecule in a box, at the same cutoff. Structures were converged on r²SCAN+rVV10's own forces, to 0.03 eV/Å unless a doubt says otherwise, by our optimiser, in which a learned potential only chooses the next point. Each energy is then a single point with a search for lower electronic states, magnetic ones included. The values in HSE06-D3(BJ), rev-vdW-DF2, RPBE and ωB97M-V are such single points on r²SCAN+rVV10's structures, and not those methods' own minima or saddles. RPBE has no dispersion term, so can put a state that dispersion binds, as it does a large adsorbed molecule, far too high.", "search": "Each changed surface was searched with the potential PET-MAD-S 1.6, learned from r²SCAN without spin, with D3(BJ) added, in 432 to 480 relaxations from random starts, short hot dynamics, ligands placed anew, hops of anions and hops of protons. Only forms in which every ligand is whole and bonded to the reacting atom, and no other metal atom has moved by over 1.6 Å, were counted. Those counts include a deeper search, from new starts and with more moves of anions, for the surface with 1 CH₃COO on its Zr atom and 1 H on its O atoms and the surface with 2 CH₃COO on its Zr atom and 2 H on its O atoms. Molecules' shapes and spins were searched with the learned potential OrbMol-v2. DFT relaxed the lowest one or few of each, and its own lowest is given. A lower form may exist."}, "known_errors": ["This sort missed our check against whether acetylacetone etches oxide powders continuously, a little or not at all, which tests only an order. Over 9 cases, the energy of an atom's whole removal from one flat face in r²SCAN+rVV10 put 7 of 20 like pairs (35%) in the measured order, where the mark was 75% and chance gives 50%. So these energies alone don't tell which oxides an acid etches. No other acid was tested. Split afterwards, 4 of 6 pairs of one valence were right, but only 3 of the other 14. The likely reason is that these energies lack the entropy of the gas that is used up, and so favour a metal that takes more ligands.", "A search with twice the effort and another seed led DFT to a form of one of the changed surfaces over 0.1 eV lower in 11 of 46 repeated cases (by up to 1.33 eV). Those repeats were made without any deeper search. On halides, slabs with 1.5 to 2.1 times the atoms changed 12 cases' energies by 0.076 eV on average (2.1% of their mean size), and by at most 0.22. VASP, on the same structures and where it found the same total moments, changed 26 cases' energies by 0.035 eV on average (1.3% of their mean size), and by at most 0.18. A finer k-mesh changed 24 cases' energies by 0.007 eV on average (0.2% of their mean size), and by at most 0.08.", "With two or more ligands on the atom, one search alone can miss a far lower form. ", "Molecules and crystals passed our check of the changes between like cases, against measured or tabulated enthalpies, which include the vibrations that these energies lack. r²SCAN+rVV10's mean errors, with their shares of the enthalpies' mean size, were 0.17 eV (5%) for 19 sublimations of halides, 0.10 eV (9%) for 13 gaseous dimers and adducts, 0.31 eV (33%) for 9 gas reactions that each exchange two to four F for Cl (half of it from InF₃ alone) and 0.33 eV (35%) for 4 reactions that form gaseous acetylacetonates. In the first two groups its values mostly lie above the enthalpies. On r²SCAN+rVV10's structures the four shares were 4, 8, 50 and 52% in HSE06-D3(BJ); 11, 10, 39 and 46% in rev-vdW-DF2; 43, 42, 41 and 53% in RPBE; 4, 5, 35 and 24% in ωB97M-V.", "Energies are electronic ones, extrapolated to no smearing, with no zero-point, thermal or entropy terms and no spin–orbit coupling. They hold for this slab and coverage, and the slab's size wasn't varied for this case.", "These are differences between minima. No barrier was calculated, nor any decomposition of the ligands, and each gas is the one written molecule, though some would condense or form larger ones."], "values": [{"quantity": "energy to take up the last ligand from its acid", "definition": "[the surface with 1 CH₃COO on its Zr atom and 1 H on its O atoms] + CH₃COOH → [the surface with 2 CH₃COO on its Zr atom and 2 H on its O atoms]", "eV": {"r²SCAN+rVV10": -2.08, "HSE06-D3(BJ)": -1.94, "rev-vdW-DF2": -1.74, "RPBE": -0.49, "ωB97M-V": -2.2}, "agreement": "The 4 methods with dispersion agree on the sign, and span 0.46 eV, or 22% of r²SCAN+rVV10's value. RPBE, without dispersion, has the same sign as r²SCAN+rVV10."}], "notes": ["In the search for the surface with 2 CH₃COO on its Zr atom and 2 H on its O atoms, the learned potential met a form 0.59 eV below its own lowest, in which a ligand was no longer bonded to the reacting atom, and which DFT didn't calculate. That form was passed over, so the state may be metastable.", "With 2 CH₃COO, 1 of the surface's own O has changed site. That state's energy includes this, on which the methods can differ much."], "states": {"about": "All of these are r²SCAN+rVV10's, unless a key names another method. An atom's number is its place in the cell, and a bonded neighbour is any atom within about 1.3 times the sum of the covalent radii. A slab's gap and edges are those of the whole thin slab at its k-points, surface states and underside included, so they aren't the material's own. The dipole is the whole cell's, and is positive where its positive end is on top. Numbers differ from state to state. Positions are those of the reacting atom, its ligands and their bonded neighbours, or of the atoms around a vacancy, with the vacuum along +z.", "each": [{"state": "the starting surface", "formula": "Zr₃₆O₇₂", "bonded_neighbours_Å": {"Zr99": "O106 1.98, O75 2.00, O96 2.13, O78 2.26, O105 2.27, O102 2.28"}, "bonds_that_tie_it_to_the_surface_Å": {"Zr99": [1.98, 2.0, 2.13, 2.26, 2.27, 2.28]}, "bader_charges_e": {"Zr99": 2.65}, "gap_eV": {"r²SCAN+rVV10": 4.17, "HSE06-D3(BJ)": 5.26}, "band_edges_from_the_vacuum_eV": {"r²SCAN+rVV10": {"highest_filled": -6.88, "lowest_empty": -2.71}, "HSE06-D3(BJ)": {"highest_filled": -7.57, "lowest_empty": -2.31}}, "dipole_e_Å": 0.0, "positions_Å": "O75 -0.26 2.79 12.31; O78 -3.07 3.64 12.66; O96 0.11 5.24 13.88; Zr99 -1.19 3.55 13.91; O102 -2.42 1.66 14.27; O105 -2.34 5.45 14.36; O106 0.34 2.67 14.81"}, {"state": "the surface with 1 CH₃COO on its Zr atom and 1 H on its O atoms", "formula": "Zr₃₆C₂H₄O₇₄", "other_starts_relaxed_by_dft_lie_higher_by_eV": [0.21, 0.24], "bonded_neighbours_Å": {"Zr99": "O75 2.09, O96 2.11, O78 2.15, O106 2.20, O105 2.21, O112 2.22, O102 2.27", "H116": "O106 0.96"}, "bonds_that_tie_it_to_the_surface_Å": {"Zr99": [2.09, 2.11, 2.15, 2.2, 2.21, 2.27]}, "ligands'_bonds_to_metal_atoms_Å": ["CH₃COO: O109–Zr89 2.19, O112–Zr99 2.22"], "rise_from_its_starting_place_Å": 0.05, "bader_charges_e": {"Zr99": 2.72, "O109": -1.3, "O112": -1.27, "sum over the ligands": -0.73}, "gap_eV": {"r²SCAN+rVV10": 4.16, "HSE06-D3(BJ)": 5.24}, "dipole_e_Å": 0.42}, {"state": "the surface with 2 CH₃COO on its Zr atom and 2 H on its O atoms", "formula": "Zr₃₆C₄H₈O₇₆", "other_starts_relaxed_by_dft_lie_higher_by_eV": [0.07, 0.42, 0.47, 0.87, 0.95], "bonded_neighbours_Å": {"Zr99": "O75 2.08, O96 2.09, O78 2.11, O105 2.20, O121 2.22, O102 2.24, O111 2.36", "H109": "O108 0.96", "H110": "O106 0.96"}, "bonds_that_tie_it_to_the_surface_Å": {"Zr99": [2.08, 2.09, 2.11, 2.2, 2.24]}, "ligands'_bonds_to_metal_atoms_Å": ["CH₃COO: O111–Zr82 2.26, O111–Zr99 2.36, O114–Zr88 2.33", "CH₃COO: O118–Zr89 2.25, O121–Zr99 2.22"], "rise_from_its_starting_place_Å": 0.01, "bader_charges_e": {"Zr99": 2.71, "O111": -1.31, "O114": -1.27, "O118": -1.31, "O121": -1.26, "sum over the ligands": -1.5}, "gap_eV": {"r²SCAN+rVV10": 4.14, "HSE06-D3(BJ)": 5.23}, "band_edges_from_the_vacuum_eV": {"r²SCAN+rVV10": {"highest_filled": -5.79, "lowest_empty": -1.65}, "HSE06-D3(BJ)": {"highest_filled": -6.47, "lowest_empty": -1.24}}, "dipole_e_Å": 0.8, "positions_Å": "O75 -0.22 2.71 12.42; O78 -3.00 3.67 12.67; Zr82 1.58 1.77 13.20; Zr88 2.05 5.77 13.59; Zr89 -4.24 2.08 13.50; O96 0.04 5.25 13.84; Zr99 -1.31 3.65 13.92; O102 -2.22 1.61 14.11; O105 -2.40 5.53 14.28; O106 2.77 7.23 15.03; O108 -5.32 6.32 14.94; H109 -5.60 5.55 15.44; H110 2.59 7.13 15.97; O111 0.64 2.84 14.96; C112 1.32 3.52 15.84; C113 1.32 2.96 17.22; O114 1.94 4.56 15.58; H115 1.88 3.59 17.91; H116 0.28 2.85 17.55; H117 1.75 1.95 17.19; O118 -3.99 3.06 15.50; C119 -3.06 3.23 16.35; C120 -3.43 3.13 17.80; O121 -1.87 3.49 16.05; H122 -2.60 3.39 18.44; H123 -4.29 3.77 18.01; H124 -3.75 2.10 18.01"}, {"state": "CH₃COOH", "formula": "C₂H₄O₂", "bonded_neighbours_Å": {"H1": "O2 0.97"}, "bader_charges_e": {"H1": 0.59, "O5": -1.23}}]}, "run_times": ["r²SCAN+rVV10 relaxation in our DFT code, with the learned potential PET-MAD choosing the steps, 10 runs (108 to 124 atoms): 32 to 159 s each on 16 vCPUs (AMD EPYC, Intel Xeon).", "r²SCAN+rVV10 single point in our DFT code, with a search for lower electronic states, 10 runs (108 to 124 atoms): 66 to 239 s each on 16 vCPUs (AMD EPYC, AMD EPYC 9755, Intel Xeon).", "search for low forms with the learned potential PET-MAD and D3(BJ), 5 runs (111 to 124 atoms): 1,474 to 2,741 s each on 16 vCPUs (AMD EPYC, Intel Xeon).", "search for low forms with the learned potential PET-MAD and D3(BJ), 2 runs (108 to 111 atoms): 1,792 to 2,085 s each on 32 vCPUs (AMD EPYC, Intel Xeon).", "rev-vdW-DF2 single point in our DFT code, with a search for lower electronic states, 3 runs (108 to 124 atoms): 32 to 50 s each on 16 vCPUs (AMD EPYC).", "RPBE single point in our DFT code, with a search for lower electronic states, 3 runs (108 to 124 atoms): 24 to 52 s each on 16 vCPUs (AMD EPYC).", "HSE06-D3(BJ) single point in our DFT code, with a search for lower electronic states (108 atoms): 20 s on one H200.", "ωB97M-V single point in our DFT code, with a search for lower electronic states (108 atoms): 36 s on one H200.", "HSE06-D3(BJ) single point in our DFT code, with a search for lower electronic states, 2 runs (116 to 124 atoms): 949 to 1,258 s each on 16 vCPUs (Intel Xeon).", "ωB97M-V single point in our DFT code, with a search for lower electronic states, 2 runs (116 to 124 atoms): 2,731 to 2,826 s each on 16 vCPUs (Intel Xeon).", "search for a molecule's low forms with the learned potential OrbMol-v2 (8 atoms): 14 s on 8 vCPUs (Intel Xeon).", "r²SCAN+rVV10 relaxation of a molecule in our DFT code, with the learned potential OrbMol-v2 choosing the steps (8 atoms): 18 s on 16 vCPUs (AMD EPYC).", "r²SCAN+rVV10 single point of a molecule in our DFT code, with a search for lower electronic states (8 atoms): 40 s on 8 vCPUs (AMD EPYC).", "rev-vdW-DF2 single point of a molecule in our DFT code, with a search for lower electronic states (8 atoms): 25 s on 8 vCPUs (AMD EPYC).", "RPBE single point of a molecule in our DFT code, with a search for lower electronic states (8 atoms): 12 s on 8 vCPUs (AMD EPYC).", "HSE06-D3(BJ) single point of a molecule in our DFT code, with a search for lower electronic states (8 atoms): 28 s on 8 vCPUs (AMD EPYC).", "ωB97M-V single point of a molecule in our DFT code, with a search for lower electronic states (8 atoms): 117 s on 8 vCPUs (AMD EPYC)."]}